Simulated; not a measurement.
{"material": "amorphous Zr₅₄Si₄₆ oxynitride with 13% N", "family": "amorphous high-κ oxides", "design": {"base": "Zr", "second": "Si", "second_percent": 46, "third": null, "third_percent": 0, "fourth": null, "fourth_percent": 0, "nitrogen": 13}, "nominal_atomic_percent": {"N": 8.48, "O": 56.77, "Si": 15.98, "Zr": 18.76}, "method": "One cell of this glass, which learned potentials quenched from the melt and DFT then relaxed. One cell's values scatter about the glass's. Springs kept the hot anions from pairing. So fast a quench leaves more disorder than a real glass has, and the composition may really crystallise or unmix. VASP then calculated the cells in r²SCAN+rVV10 at one k-point, without spin. A cell counts as relaxed if no force is over 0.15 eV/Å. A learned potential proposes how the ions follow a strain or a field, and directions in which it slides are pinned. That can leave one cell's modulus a fifth too high. The moduli are Voigt's averages, an upper bound. Neighbours are counted within 1.32 times the cation's usual distance to its three nearest anions, and their means are over the cations. The mean bond length averages each kind of bond's median. The formation energy is from the elements' crystals and molecules, whose runs had their own cutoff and k-meshes, with no correction. The electrons' responses are plain r²SCAN's. The spectrum is of independent electrons on a finer mesh, with the empty bands raised by HSE06's shift. Tauc's line is fitted where α is 30,000 to 200,000 per cm, and no gap is given where it ends well below the cells' lowest transitions. The index is at 633 nm, from ε∞ in a finite field, with that spectrum's dispersion.", "check_against_measurements": {"summary": "Against measurements on dense films and bulk glasses of oxides and oxynitrides, this method's mean error, and its root-mean-square error in a change, were: density 1% low and 5% (45 cases); Young's modulus 18% low and 21% (29 cases); index 1% high and 3% (34 cases); dielectric constant κ 3% low and 37% (76 cases); Tauc gap 13% low and 23% (31 cases, and 1 with no value). Over amorphous materials of all sorts, they were 1% high and 2% for 50 bond lengths, and 1% high and 13% for 53 coordination numbers. No formation energy or thermal conductivity was compared.", "properties": {"density": {"bar": "met", "least_change_taken_as_resolved": "12%"}, "Young's modulus": {"bar": "missed, with an error in a change of 21% (23% among films), against a bar of 11% and 64% for predicting no change", "least_change_taken_as_resolved": "26%"}, "refractive index": {"bar": "missed, with an error in a change of 4.1% among films, against a bar of 3.5% and 19% for predicting no change", "least_change_taken_as_resolved": "7%"}, "dielectric constant κ": {"bar": "missed, with an error in a change of 37% (45% among films), against a bar of 15% and 90% for predicting no change", "least_change_taken_as_resolved": "57%"}, "Tauc gap": {"bar": "missed, with an error in a change of 23%, against a bar of 9% and 39% for predicting no change", "least_change_taken_as_resolved": "26%"}, "mean bond length": {"bar": "missed, with an error in a change of 2.7% among films, against a bar of 2% and 22% for predicting no change", "least_change_taken_as_resolved": "4%"}, "mean coordination number": {"bar": "missed, with an error in a change of 13% (15% among films), against a bar of 10% and 69% for predicting no change", "least_change_taken_as_resolved": "17%"}}}, "known_limit": "In the comparison with measurements, five of nine films with much La or Zr had a calculated κ of 1.6 to 1.8 times the measured one, though two of LaLuO₃ had a third too little. So a rise in κ that comes from adding either may not be real.", "atoms_in_the_cell": {"N": 8, "O": 54, "Si": 15, "Zr": 18}, "density_g_per_cm3": 4.287, "youngs_modulus_gpa": 112.972, "mean_coordination": 5.182, "mean_bond_length_angstrom": 1.965, "formation_energy_ev_per_atom": -3.038, "static_dielectric_constant": 15.636, "refractive_index": 2.003, "tauc_gap_ev": 4.049, "bulk_modulus_gpa": 89.498, "shear_modulus_gpa": 43.8, "electronic_dielectric_constant": 3.879, "hse06_gap_between_levels_at_gamma_ev": 4.109, "failures": [], "structure_from_the_learned_potential": {"cubic_cell_side_angstrom": 10.59, "positions_angstrom": {"N": [[5.878, 3.904, 6.985], [9.995, 1.415, 5.599], [0.1, 4.585, 4.262], [2.278, 10.368, 10.506], [7.871, 0.182, 6.634], [10.587, 9.276, 1.377], [3.622, 5.782, 2.086], [8.439, 6.202, 0.293]], "O": [[7.259, 8.338, 1.661], [8.376, 2.889, 7.187], [4.927, 4.919, 9.599], [4.384, 6.651, 7.733], [1.093, 5.892, 10.55], [9.91, 6.269, 8.746], [1.935, 0.811, 6.913], [6.209, 6.169, 2.41], [4.775, 1.535, 3.911], [0.534, 8.513, 9.15], [0.8, 9.915, 4.727], [6.891, 0.708, 2.385], [3.476, 9.927, 4.935], [2.176, 7.924, 1.384], [10.417, 6.612, 2.471], [1.9, 8.423, 6.951], [6.259, 7.321, 9.715], [7.522, 2.288, 4.819], [2.958, 1.972, 1.266], [0.619, 3.027, 7.448], [2.708, 5.307, 4.815], [10.432, 0.475, 8.198], [10.047, 0.885, 2.94], [8.786, 8.49, 7.424], [4.741, 0.094, 0.949], [8.103, 5.086, 5.661], [1.738, 2.355, 4.514], [3.342, 3.379, 6.395], [4.14, 1.657, 9.478], [2.435, 10.089, 2.652], [8.755, 0.658, 0.058], [7.082, 2.82, 9.906], [9.986, 7.319, 5.419], [5.775, 9.093, 6.634], [8.558, 3.142, 2.31], [4.753, 8.216, 2.186], [1.264, 5.637, 7.24], [2.139, 3.516, 9.966], [0.268, 2.461, 0.962], [3.909, 9.576, 8.103], [7.571, 7.332, 4.082], [4.96, 1.069, 6.929], [9.572, 4.023, 9.676], [3.866, 7.245, 10.289], [5.272, 4.304, 3.999], [2.245, 7.767, 4.144], [5.632, 3.692, 1.677], [4.906, 6.903, 5.176], [1.631, 3.998, 2.174], [8.816, 9.764, 4.131], [6.128, 9.129, 3.921], [6.472, 10.394, 8.881], [7.62, 5.199, 8.294], [8.514, 8.729, 10.262]], "Si": [[7.512, 4.282, 6.921], [5.078, 4.988, 2.473], [5.357, 10.299, 7.726], [1.658, 9.531, 1.266], [0.423, 1.464, 7.021], [6.33, 7.719, 2.994], [1.817, 3.034, 0.861], [3.705, 7.272, 1.304], [10.069, 0.171, 4.401], [3.58, 0.889, 0.19], [8.699, 5.417, 9.435], [8.317, 1.692, 6.07], [2.165, 9.348, 4.113], [7.46, 7.563, 0.167], [4.888, 6.495, 9.281]], "Zr": [[4.638, 4.996, 5.783], [6.576, 2.553, 3.111], [10.419, 7.325, 0.382], [7.665, 8.954, 5.664], [1.737, 5.952, 3.112], [1.867, 9.888, 8.512], [3.514, 1.558, 5.573], [8.747, 10.041, 1.696], [8.48, 10.16, 8.607], [0.878, 4.676, 8.998], [0.142, 2.869, 3.14], [3.921, 8.132, 6.323], [4.963, 10.397, 2.867], [0.133, 7.462, 7.28], [5.426, 3.135, 8.919], [8.74, 2.621, 0.377], [1.432, 4.093, 5.75], [9.169, 6.073, 4.2]]}}, "structure_relaxed_by_dft": {"cubic_cell_side_angstrom": 10.559, "positions_angstrom": {"N": [[5.868, 3.878, 6.951], [9.966, 1.419, 5.57], [0.116, 4.593, 4.267], [2.256, 10.33, 10.48], [7.871, 0.153, 6.641], [10.539, 9.235, 1.387], [3.607, 5.762, 2.055], [8.397, 6.167, 0.305]], "O": [[7.213, 8.31, 1.675], [8.362, 2.869, 7.18], [4.909, 4.898, 9.556], [4.395, 6.617, 7.662], [1.105, 5.854, 0.008], [9.906, 6.259, 8.766], [1.948, 0.82, 6.881], [6.186, 6.151, 2.381], [4.749, 1.539, 3.88], [0.528, 8.5, 9.12], [0.781, 9.881, 4.713], [6.874, 0.717, 2.363], [3.464, 9.914, 4.936], [2.154, 7.896, 1.382], [10.381, 6.589, 2.473], [1.895, 8.396, 6.924], [6.234, 7.299, 9.672], [7.475, 2.251, 4.824], [2.969, 1.945, 1.272], [0.632, 3.027, 7.425], [2.726, 5.314, 4.801], [10.416, 0.482, 8.169], [10.012, 0.888, 2.914], [8.736, 8.438, 7.463], [4.744, 0.054, 0.91], [8.066, 5.035, 5.596], [1.738, 2.359, 4.523], [3.353, 3.391, 6.394], [4.098, 1.618, 9.42], [2.427, 10.067, 2.648], [8.742, 0.671, 0.052], [7.055, 2.827, 9.86], [9.864, 7.346, 5.422], [5.776, 9.044, 6.626], [8.525, 3.166, 2.33], [4.717, 8.193, 2.176], [1.258, 5.638, 7.236], [2.161, 3.503, 9.946], [0.272, 2.471, 0.972], [3.901, 9.543, 8.07], [7.525, 7.303, 4.082], [4.978, 1.066, 6.912], [9.538, 4.004, 9.64], [3.832, 7.23, 10.224], [5.266, 4.3, 3.972], [2.247, 7.749, 4.149], [5.61, 3.668, 1.644], [4.92, 6.914, 5.093], [1.662, 3.977, 2.198], [8.768, 9.738, 4.113], [6.091, 9.117, 3.917], [6.457, 10.35, 8.889], [7.629, 5.222, 8.221], [8.479, 8.703, 10.269]], "Si": [[7.5, 4.255, 6.886], [5.059, 4.969, 2.438], [5.359, 10.258, 7.715], [1.632, 9.508, 1.271], [0.432, 1.468, 6.986], [6.272, 7.692, 3.011], [1.834, 3.02, 0.877], [3.681, 7.25, 1.275], [10.024, 0.173, 4.375], [3.569, 0.86, 0.18], [8.665, 5.402, 9.407], [8.288, 1.666, 6.067], [2.156, 9.334, 4.11], [7.417, 7.528, 0.184], [4.868, 6.472, 9.227]], "Zr": [[4.651, 5.011, 5.76], [6.558, 2.562, 3.109], [10.387, 7.298, 0.383], [7.684, 8.88, 5.676], [1.74, 5.941, 3.091], [1.865, 9.876, 8.482], [3.525, 1.572, 5.56], [8.692, 10.006, 1.689], [8.467, 10.136, 8.617], [0.884, 4.655, 8.993], [0.153, 2.864, 3.158], [3.916, 8.129, 6.268], [4.957, 10.37, 2.837], [0.123, 7.449, 7.267], [5.392, 3.101, 8.867], [8.705, 2.632, 0.39], [1.451, 4.117, 5.753], [9.136, 6.058, 4.163]]}}, "run_times": ["melt and quench on the learned potential PET-MAD-S 1.6 (with VASP's single points, to correct its pressure), 6 runs (95 to 106 atoms): 4,956 to 6,791 s each on 4 vCPUs (AMD EPYC).", "r²SCAN+rVV10 relaxation in VASP, 6 runs (95 to 106 atoms): 185 to 439 s each on 16 vCPUs (AMD EPYC, Intel Xeon).", "r²SCAN response to a field in VASP, 4 runs (95 to 98 atoms): 809 to 1,829 s each on 16 vCPUs (AMD EPYC, Intel Xeon).", "r²SCAN+rVV10 force constants in VASP, 4 runs (95 to 98 atoms): 314 to 504 s each on 16 vCPUs (AMD EPYC, Intel Xeon).", "r²SCAN+rVV10 elastic constants in VASP, 6 runs (95 to 106 atoms): 431 to 699 s each on 16 vCPUs (AMD EPYC, Intel Xeon).", "HSE06 levels in VASP, 4 runs (95 to 98 atoms): 116 to 235 s each on 16 vCPUs (AMD EPYC).", "r²SCAN optical spectrum in VASP, 4 runs (95 to 98 atoms): 285 to 632 s each on 16 vCPUs (AMD EPYC, Intel Xeon)."]}